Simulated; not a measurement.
{"formula": "Nb12P7", "space_group": "P-6", "property": "optical response and colour of a metal", "method": {"name": "r²SCAN", "program": "dft", "known_error": "In our tests on 21 metals, its reflectance near 633 nm missed the measured one by 4 percentage points in the median, but by 19 to 28 in copper, TiN and AuAl₂, and in an earlier test by 38 in VN."}, "notes": ["The spectrum is that of independent particles, without local fields or spin–orbit coupling. The free electrons' damping isn't calculated, but taken as 0.1 eV. The transitions between bands are smeared by 0.1 eV, and their lifetimes, which would smooth peaks and dips, are left out.", "A reflectance is a flat surface's at normal incidence, and the colour is that of its mirror reflection in daylight. They and ε are means over polarisations. The film is free-standing and has that mean ε, and the sunlight is AM1.5G. The sphere is far smaller than the wavelength, and a value for a range is a mean over photon energy.", "The lowest plasmon is taken as the first energy at which ε₁ rises through zero with an ε₂ under 2, or under 5 if that zero is sharp. The strongest peak of energy loss can lie far higher. Over 8 eV ε₁ often grazes zero, so the plasmon can be many eV wide, and another zero could have counted. Its energy hasn't been tested against measurement."], "values": {"unscreened_plasma_energy_of_free_electrons_eV": 1.49, "least_unscreened_plasma_energy_over_polarisations_eV": 1.3, "polarisation_of_plasmon_and_onset": "along c", "lowest_plasmon_eV": 21.17, "interband_onset_eV": null, "reflectance_percent": {"450 nm": 57, "550 nm": 57, "633 nm": 60, "650 nm": 61}, "permittivity_at_633_nm": {"ε1": -0.99, "ε2": 29}, "interband_ε2": {"0.5 eV": 81, "0.75 eV": 60, "1 eV": 55, "1.25 eV": 51, "1.5 eV": 37, "2 eV": 28, "3 eV": 19, "5 eV": 10}, "plasmonic_quality_−ε1/ε2_at_633_nm": 0.03, "colour_CIELAB": {"L*": 80, "a*": 2, "b*": 1, "C*": 2}, "sunlight_absorbed_by_an_opaque_piece_percent": 39, "daylight_through_a_10_nm_film_percent": 17, "width_of_hyperbolic_range_eV": 0.0, "absorption_of_a_small_sphere_in_water_um2_per_um3": {"400 to 700 nm": 11, "700 to 1350 nm": 3.3}, "mean_interband_ε2_from_800_to_2500_nm": 55}, "structure": {"cell": {"a": 10.024, "c": 3.433}, "sites": [["Nb", "3j", 0.0145, 0.2668, 0], ["Nb", "3j", 0.1318, 0.6288, 0], ["Nb", "3k", 0.2015, 0.1954, 0.5], ["Nb", "3k", 0.5187, 0.1376, 0.5], ["P", "1a", 0, 0, 0], ["P", "3j", 0.4377, 0.2823, 0], ["P", "3k", 0.1702, 0.4651, 0.5]], "relaxed_in": "r²SCAN", "starting_structure": "a guess, made by putting other elements into another crystal's structure, and relaxing or resizing it with learned potentials"}, "ground_state": {"method": "r²SCAN", "program": "dft", "energy_above_hull_meV_per_atom": 14, "magnetic_order": "none"}, "notes_on_the_results": {"notes": ["The free electrons' plasma energy is 1.49 eV (1.3 across c and 1.8 along c). The plasmon is given for light polarised along c, where the crystal conducts best. That polarisation's ε₁ first rises through zero at 1.41 eV, but with an ε₂ of 40 that is too damped to count as a plasmon. The lowest zero that is sharp, or has little loss, is the plasmon at 21.17 eV.", "For light polarised along c, the ε₂ of the transitions between bands is already over 1 at 0.3 eV, the lowest energy that is looked at, so no onset is given. A clear window, in which it stays under 1 just above the plasmon, is looked for only where the plasmon lies under 5 eV.", "The absorption of a small sphere of it in water has no strong, clear peak between 0.5 and 5 eV, but rises to 46 μm² per μm³ by 5 eV. The sphere's plasmon needs ε₁ near −3.5 and a small ε₂.", "From 5.17 eV to 5.93 eV, ε₁ is negative for one polarisation and positive for another, and that is the widest of several such stretches. But to count as hyperbolic it has to be larger in size than ε₂ in both, and no such range is 0.05 eV wide. Within that stretch it comes nearest at 5.29 eV, where ε is 0.63 + 10i across c and −0.72 + 12i along c."]}, "run_times": {"this_property": ["r²SCAN single point with independent-particle optics (19 atoms, 325 k-points, 247 bands, k·p interpolation between the k-points): 65 s on 16 vCPUs (AMD EPYC)."]}}